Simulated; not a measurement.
{"formula": "Ca2Al", "space_group": "I4/mmm", "property": "relaxed structure and formation energy", "method": {"name": "r²SCAN", "program": "dft", "known_error": "On alloys and other crystals with few anions or none in our tests, it missed measured formation enthalpies by 0.05 eV per atom and volumes by 1.5% on average. Its competing phases and elements may have used any of our builds. Put on one zero, their energies agreed within 0.13 meV per atom in nine of ten, but about one magnetic run in fifty ended in another state."}, "notes": ["A learned potential took the relaxation's first steps, and DFT finished it. No distortion of lower symmetry was looked for, except any that an order of spins or orbitals brings, so the crystal may be unstable against one.", "The states at the Fermi level are averaged over about 0.1 eV.", "The formation energy is relative to fcc Ca and fcc Al."], "structure": {"cell": {"a": 3.711, "c": 13.622}, "sites": [["Ca", "4e", 0, 0, 0.3635], ["Al", "2a", 0, 0, 0]], "relaxed_in": "r²SCAN", "before_relaxation": {"source": "a calculated one from the Alexandria database", "space_group": "I4/mmm", "cell": {"a": 3.722, "c": 13.411}, "sites": [["Ca", "4e", 0, 0, 0.362], ["Al", "2a", 0, 0, 0]]}}, "values": {"formation_energy_eV_per_atom": -0.159, "cohesive_energy_eV_per_atom": 2.75, "band_gap_eV": 0.0, "states_at_fermi_level_per_eV_per_atom": 0.41, "unenhanced_sommerfeld_coefficient_mJ_per_K2_per_mol_of_atoms": 0.96, "density_g_per_cm3": 1.9, "volume_Å3_per_atom": 31.26, "magnetic_order": "antiferromagnetic", "kind_of_order_is_decided_in_this_method": true, "net_moment_μB_per_formula_unit": 0.0, "dimensions_of_bonding": 3, "is_polar": false, "nearest_neighbours_Å": {"Ca–Al": 3.22}, "neighbours": {"Ca": "4 Al at 3.22 Å and 9 Ca (4 at 3.71, 1 at 3.72 and 4 at 4.06 Å)", "Al": "8 Ca at 3.22 Å [cube]"}, "shortest_distances_of_other_pairs_Å": {"Al–Al": 3.71}, "energy_above_hull_meV_per_atom": null}, "notes_on_the_results": {"notes": ["The energy above the hull has no value, since the competing phases weren't searched for spins that no one atom holds, which could lower them too. Nor were the elements, so the formation energy may be too low. The crystal's state without spin lies at least 55 meV per atom above the hull, by our list of measured and predicted phases in the same method, and perhaps much more. Another structure of this formula, one built by analogy with a form of Ca₂In, in space group Pnma, lies 19 meV per atom below the crystal's state without spin.", "The spin density's absolute value adds up to 0.47 μB per formula unit, and the moments within atomic spheres, without their signs, to 0.08. Before it's relaxed, this state lies 1.2 meV per atom below the one without spin, and 1.3 on a finer k-mesh. DFT often gives a metal weak moments that the real one lacks, so this one's may not be real."]}, "run_times": {"relaxation_and_ground_state": ["The learned potential PET-MAD, first guess at the structure, which DFT may not use (3 atoms): 10 s on 4 vCPUs (AMD EPYC).", "r²SCAN single point, 10 runs: from 4 s (3 atoms, 400 k-points, light settings) to 13 s (6 atoms, 196 k-points, spin-polarised, light settings) on 4 vCPUs (AMD EPYC), summing to 84 s.", "r²SCAN relaxation (3 atoms, 400 k-points, 6 steps): 10 s on 4 vCPUs (AMD EPYC).", "r²SCAN relaxation (3 atoms, 2,352 k-points, 5 steps): 9 s on 16 vCPUs (AMD EPYC).", "r²SCAN single point, 15 runs: from 4 s (3 atoms, 200 k-points, light settings) to 1.9 min (6 atoms, 3,200 k-points, spin-polarised) on 4 vCPUs (Intel Xeon), summing to 5.9 min.", "r²SCAN relaxation (6 atoms, 1,176 k-points, spin-polarised, 5 steps): 1.7 min on 4 vCPUs (Intel Xeon).", "r²SCAN single point with band energies (6 atoms, 1,176 k-points, bands at 141 k-points, spin-polarised): 76 s on 4 vCPUs (Intel Xeon).", "Together these used 45 vCPU-minutes."]}}